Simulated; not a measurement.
{"subject": "A step of wet etching: the Si–O bond of SiF₃–OSiH₃, attacked in water by water, with no further water molecules", "context": "The cluster is a free molecule that stands for one site of SiO₂, with no lattice to hold it. The etchant is met in rinses and every aqueous bath. Clusters and etchants are crossed systematically, so this needn't be a workable etch, and one step's rate isn't a film's etch rate.", "cluster_smiles": "F[Si:1](F)(F)[O:2][SiH3]", "etchant_smiles": "[OH2:3]", "numbered_atoms": "1 is the centre, 2 leaves it, and 3 or an atom like it attacks. Protons on N, O, S and halogens are free to move, so the names are of the starting forms.", "total_charge": 0, "method": {"search": "A learned potential (OrbMol-v2), with a correction for the solvent that we fitted to DFT, searched at random for the complexes, intermediates and saddles, with protons passing directly or by way of the other molecules. It kept only paths on which the named etchant breaks the named bond, though a water may bind the centre too, and which leave the cluster's other bonds whole. So an attack by another of the molecules, on another bond or on a capping group may be faster. Most of that search ran on a quicker network that we taught to copy the potential, which then refined the lowest. All structures are closed shells, so no path by way of radicals, or of the solid's own electrons and holes, was searched.", "structures_and_vibrations": "B3LYP-D4 in PySCF, in a C-PCM continuum of water with SMD's radii (but at least 2 Å for metals), then converged the lowest candidates, followed each saddle downhill to both its ends by relaxations in short steps, and gave the vibrations, by differences of its forces. Its basis is def2-SVP on H to F, and def2-TZVP on heavier atoms without the main groups' f functions, with diffuse functions on N, chalcogens and halogens. Every structure, vibration and energy here is from DFT or beyond. ", "energies": "Final energies are single points by PySCF, in the def2-TZVPD basis with density fitting, in SMD's continuum of water at 25 °C, with SMD18's radii for Br and I and at least 2 Å for each metal. Elements past Kr have def2's scalar-relativistic core potentials, and there is no other relativity, no spin–orbit coupling and no counterpoise correction. The second continuum is C-PCM, with 1.2 times the van der Waals radii (1.32 Å for H, and at least 2.4 Å for metals) and no surface tensions. The values in a vacuum are on the same structures. There most ions with two or more negative charges don't bind their last electrons, which only the basis holds in. CCSD(T) is a composite estimate of its basis limit in a vacuum, with ωB97M-V's solvation energy added: Hartree–Fock in quadruple zeta, MP2's correlation extrapolated from triple and quadruple zeta (both by PySCF), and Psi4's DLPNO-CCSD(T) less its local MP2 in triple zeta, with its normal cut-offs, but for a tight one on pairs and looser ones on triples. The bases are jun-cc-pV(n+d)Z for H, B to F and Al to Cl, cc-pwCVnZ for the d block, and aug-cc-pwCVnZ less its highest diffuse shell for the heavier p block, with core potentials from Cu on. The d block's outer cores and the heavier p block's d shells are correlated, and other cores are frozen. On 14 small reactions of ours, the local approximation was 0.014 eV (0.6% of their mean size) from canonical CCSD(T) on average, and at most 0.04 eV (3%), and bound every complex a little too weakly.", "charges_and_bond_orders": "Charges, Wiberg's bond orders (both in intrinsic atomic orbitals) and frontier levels are ωB97M-V's in SMD. Atoms are numbered by their lines in that point's own structure, and angles are in degrees.", "free_energies": "A free energy adds to each method's energy the zero-point and thermal terms of a rigid rotor and harmonic oscillator, with Grimme's free-rotor entropy for soft modes, at 1 mol/L. Each state is the lowest arrangement that was found for it, with no symmetry number or entropy of conformers, so values are for one bond. Changes of conformer and of hydrogen bonds, the moves of protons away from an intermediate's centre or within the reactants' and products' complexes, and a metal's uptake of water are all taken to be fast.", "barriers_and_rates": "The barrier is the largest rise in free energy along the path, from the separate reactants, their complex, or any intermediate that is reached before that rise's top. B3LYP-D4, with estimated thermal terms, judges which minima off the path are so reached. But where such a minimum seemed deep enough to raise the barrier, and its way in lay within about 30 kJ/mol of that top, ωB97M-V at 25 °C settles it for all methods. Every method's barrier is along the path that is lowest by ωB97M-V, which needn't be its own lowest. Rates are Eyring's, with no tunnelling or recrossing. The continuum is that of pure water at 25 °C at every temperature, which is a rough stand-in for a hot or concentrated bath, and its own entropy is counted in the energy. Bringing molecules together costs a gas's entropy here, so a barrier from the separate reactants probably grows too fast with temperature, by roughly 15 kJ/mol in 100 K, and these rates give no reliable activation energy."}, "known_errors": "These calculations missed their check against measurements, in every method. On 31 measured rates of molecules in water, ωB97M-V's barriers are 13 kJ/mol (17%) off on average, which is over a hundredfold in rate. It orders 49 of 53 clearly different pairs of molecules' rates rightly, but its differences are about as far off as the measured ones are large. Against 19 etch rates of Si, Ge and their compounds, each taken as one site's barrier, it's 27 kJ/mol (30%) off, and orders only 16 of 21 clear pairs rightly, so it doesn't predict selectivities. Its 22 activation energies are 30 kJ/mol (51%) too low on average. No molecule tested an oxidation, fluoride's attack on Si, or any bond of Si or Ge but Si–O, and nothing tested HfO₂, ZrO₂, a low-k film or any III–V compound but AlN. For Si–O bonds, ωB97M-V's barriers are 13 kJ/mol (19%) too high on average for four methylsiloxanes with H₃O⁺ and OH⁻, but 30 (30%) too low against six etch rates of silica. In our own tests, three new searches in place of the one, with an earlier and less thorough way of following them up, moved 102 barriers by 4 kJ/mol (6%) on average, 13 of them by over 10, and by at most 26. Converging and vibrating the structures again in a triple-zeta basis on every atom moved 21 smaller cases' barriers by 1.2 kJ/mol (1.4%) on average, and by at most 4. The forces leave out the grid's response. Adding it, on a finer grid, moved 34 structures' free energies by 0.3 kJ/mol on average (0.4% of a typical barrier), and by at most 3.", "separate_reactants": {"about": "The zero of every level is the cluster alone at 1 mol/L, and the etchant together with its waters at 55.3 mol/L, each in the continuum.", "cluster": {"centre": "Si2", "centre's_charge": 2.16, "centre's_neighbours": [{"atoms": "Si2–O5", "group": "O(Si), which leaves", "length_ang": 1.569, "bond_order": 0.81, "charge": -1.02, "hydrogen_bonds_accepted": 0}, {"atoms": "Si2–F1", "group": "F", "length_ang": 1.585, "bond_order": 0.66, "charge": -0.57, "hydrogen_bonds_accepted": 0, "angle_from_the_leaving_atom": 112}, {"atoms": "Si2–F3", "group": "F", "length_ang": 1.586, "bond_order": 0.66, "charge": -0.57, "hydrogen_bonds_accepted": 0, "angle_from_the_leaving_atom": 112}, {"atoms": "Si2–F4", "group": "F", "length_ang": 1.586, "bond_order": 0.66, "charge": -0.57, "hydrogen_bonds_accepted": 0, "angle_from_the_leaving_atom": 112}], "highest_filled_eV": -11.712, "lowest_empty_eV": 0.612}, "etchant_with_its_waters": {"molecules": "H₂O", "highest_filled_eV": -11.678}}, "mechanism": "associative: the centre takes a new group, and the bond breaks afterwards", "lowest_path_found": [{"point": "the reactants' complex", "molecules": "Si₂H₃OF₃ + H₂O", "free_energy_at_25_C_kJ_per_mol": {"ωB97M-V": 11.7, "PBE0-D3(BJ)": 15.0, "r²SCAN-D4": 10.9, "LC-ωPBE-D3(BJ)": 16.1, "CCSD(T)": 14.6, "ωB97M-V in C-PCM": 10.3}, "energy_without_thermal_terms_by_ωB97M-V_kJ_per_mol": -16.8, "centre": "Si2", "centre's_charge": 2.13, "centre's_neighbours": [{"atoms": "Si2–O5", "group": "O(Si), which leaves", "length_ang": 1.58, "bond_order": 0.8, "charge": -1.02, "hydrogen_bonds_accepted": 0}, {"atoms": "Si2–F1", "group": "F", "length_ang": 1.594, "bond_order": 0.65, "charge": -0.58, "hydrogen_bonds_accepted": 0, "angle_from_the_leaving_atom": 108}, {"atoms": "Si2–F3", "group": "F", "length_ang": 1.585, "bond_order": 0.66, "charge": -0.57, "hydrogen_bonds_accepted": 0, "angle_from_the_leaving_atom": 115}, {"atoms": "Si2–F4", "group": "F", "length_ang": 1.585, "bond_order": 0.66, "charge": -0.57, "hydrogen_bonds_accepted": 0, "angle_from_the_leaving_atom": 115}]}, {"point": "saddle 1", "what": "Between the two ends of its descents, Si2–O7 forms.", "unstable_mode_per_cm": "49i", "that_mode_mostly_changes": ["Si2–O7"], "free_energy_at_25_C_kJ_per_mol": {"ωB97M-V": 23.0, "PBE0-D3(BJ)": 26.9, "r²SCAN-D4": 22.2, "LC-ωPBE-D3(BJ)": 27.7, "CCSD(T)": 29.1, "ωB97M-V in C-PCM": 23.2}, "energy_without_thermal_terms_by_ωB97M-V_kJ_per_mol": -10.3, "centre": "Si2", "centre's_charge": 2.09, "centre's_neighbours": [{"atoms": "Si2–O5", "group": "O(Si), which leaves", "length_ang": 1.596, "bond_order": 0.77, "charge": -1.02, "hydrogen_bonds_accepted": 0}, {"atoms": "Si2–F1", "group": "F", "length_ang": 1.595, "bond_order": 0.65, "charge": -0.57, "hydrogen_bonds_accepted": 0, "angle_from_the_leaving_atom": 118}, {"atoms": "Si2–F3", "group": "F", "length_ang": 1.594, "bond_order": 0.65, "charge": -0.57, "hydrogen_bonds_accepted": 0, "angle_from_the_leaving_atom": 119}, {"atoms": "Si2–F4", "group": "F", "length_ang": 1.622, "bond_order": 0.61, "charge": -0.6, "hydrogen_bonds_accepted": 0, "angle_from_the_leaving_atom": 103}, {"atoms": "Si2–O7", "group": "OH₂", "length_ang": 2.331, "bond_order": 0.2, "charge": -0.73, "hydrogen_bonds_accepted": 0, "angle_from_the_leaving_atom": 81}]}, {"point": "intermediate 1", "what": "an adduct", "molecules": "Si₂H₅O₂F₃", "free_energy_at_25_C_kJ_per_mol": {"ωB97M-V": 19.1, "PBE0-D3(BJ)": 22.7, "r²SCAN-D4": 17.8, "LC-ωPBE-D3(BJ)": 21.6, "CCSD(T)": 26.1, "ωB97M-V in C-PCM": 22.5}, "energy_without_thermal_terms_by_ωB97M-V_kJ_per_mol": -18.2, "centre": "Si2", "centre's_charge": 2.06, "centre's_neighbours": [{"atoms": "Si2–O5", "group": "O(Si), which leaves", "length_ang": 1.618, "bond_order": 0.73, "charge": -1.03, "hydrogen_bonds_accepted": 0}, {"atoms": "Si2–F1", "group": "F", "length_ang": 1.611, "bond_order": 0.62, "charge": -0.58, "hydrogen_bonds_accepted": 0, "angle_from_the_leaving_atom": 123}, {"atoms": "Si2–F3", "group": "F", "length_ang": 1.652, "bond_order": 0.57, "charge": -0.61, "hydrogen_bonds_accepted": 0, "angle_from_the_leaving_atom": 98}, {"atoms": "Si2–F4", "group": "F", "length_ang": 1.612, "bond_order": 0.62, "charge": -0.58, "hydrogen_bonds_accepted": 0, "angle_from_the_leaving_atom": 120}, {"atoms": "Si2–O7", "group": "OH₂", "length_ang": 1.991, "bond_order": 0.34, "charge": -0.68, "hydrogen_bonds_accepted": 0, "angle_from_the_leaving_atom": 84}]}, {"point": "saddle 2", "what": "Between the two ends of its descents, H11 moves from O7 to O5.", "unstable_mode_per_cm": "1425i", "that_mode_mostly_changes": ["O5–H11", "O7–H11"], "free_energy_at_25_C_kJ_per_mol": {"ωB97M-V": 112.0, "PBE0-D3(BJ)": 108.1, "r²SCAN-D4": 103.1, "LC-ωPBE-D3(BJ)": 109.4, "CCSD(T)": 124.2, "ωB97M-V in C-PCM": 112.8}, "energy_without_thermal_terms_by_ωB97M-V_kJ_per_mol": 88.4, "centre": "Si2", "centre's_charge": 2.07, "centre's_neighbours": [{"atoms": "Si2–O5", "group": "O(Si), which leaves", "length_ang": 1.812, "bond_order": 0.46, "charge": -0.95, "hydrogen_bonds_accepted": 0}, {"atoms": "Si2–F1", "group": "F", "length_ang": 1.643, "bond_order": 0.58, "charge": -0.61, "hydrogen_bonds_accepted": 0, "angle_from_the_leaving_atom": 166}, {"atoms": "Si2–F3", "group": "F", "length_ang": 1.616, "bond_order": 0.62, "charge": -0.58, "hydrogen_bonds_accepted": 0, "angle_from_the_leaving_atom": 92}, {"atoms": "Si2–F4", "group": "F", "length_ang": 1.609, "bond_order": 0.63, "charge": -0.58, "hydrogen_bonds_accepted": 0, "angle_from_the_leaving_atom": 94}, {"atoms": "Si2–O7", "group": "OH₂", "length_ang": 1.727, "bond_order": 0.57, "charge": -0.78, "hydrogen_bonds_accepted": 0, "angle_from_the_leaving_atom": 74}], "other_changing_bonds": [{"atoms": "O5–H11", "length_ang": 1.248, "bond_order": 0.36}, {"atoms": "O7–H11", "length_ang": 1.202, "bond_order": 0.41}], "other_imaginary_modes_counted_as_real_per_cm": ["8i"]}, {"point": "intermediate 2", "what": "an adduct", "molecules": "Si₂H₅O₂F₃", "free_energy_at_25_C_kJ_per_mol": {"ωB97M-V": 37.0, "PBE0-D3(BJ)": 41.3, "r²SCAN-D4": 37.8, "LC-ωPBE-D3(BJ)": 39.1, "CCSD(T)": 45.6, "ωB97M-V in C-PCM": 37.8}, "energy_without_thermal_terms_by_ωB97M-V_kJ_per_mol": -0.6, "centre": "Si2", "centre's_charge": 2.06, "centre's_neighbours": [{"atoms": "Si2–O5", "group": "OH(Si), which leaves", "length_ang": 1.96, "bond_order": 0.34, "charge": -0.81, "hydrogen_bonds_accepted": 0}, {"atoms": "Si2–F1", "group": "F", "length_ang": 1.613, "bond_order": 0.62, "charge": -0.59, "hydrogen_bonds_accepted": 0, "angle_from_the_leaving_atom": 86}, {"atoms": "Si2–F3", "group": "F", "length_ang": 1.65, "bond_order": 0.57, "charge": -0.62, "hydrogen_bonds_accepted": 0, "angle_from_the_leaving_atom": 179}, {"atoms": "Si2–F4", "group": "F", "length_ang": 1.613, "bond_order": 0.62, "charge": -0.59, "hydrogen_bonds_accepted": 0, "angle_from_the_leaving_atom": 86}, {"atoms": "Si2–O7", "group": "OH", "length_ang": 1.635, "bond_order": 0.74, "charge": -0.9, "hydrogen_bonds_accepted": 0, "angle_from_the_leaving_atom": 82}]}, {"point": "saddle 3", "what": "Between the two ends of its descents, Si2–O5 breaks.", "unstable_mode_per_cm": "49i", "that_mode_mostly_changes": ["Si2–O5"], "free_energy_at_25_C_kJ_per_mol": {"ωB97M-V": 39.3, "PBE0-D3(BJ)": 43.5, "r²SCAN-D4": 38.0, "LC-ωPBE-D3(BJ)": 45.1, "CCSD(T)": 45.8, "ωB97M-V in C-PCM": 39.8}, "energy_without_thermal_terms_by_ωB97M-V_kJ_per_mol": 6.6, "centre": "Si2", "centre's_charge": 2.1, "centre's_neighbours": [{"atoms": "Si2–O5", "group": "OH(Si), which leaves", "length_ang": 2.484, "bond_order": 0.13, "charge": -0.87, "hydrogen_bonds_accepted": 0}, {"atoms": "Si2–F1", "group": "F", "length_ang": 1.591, "bond_order": 0.65, "charge": -0.56, "hydrogen_bonds_accepted": 0, "angle_from_the_leaving_atom": 77}, {"atoms": "Si2–F3", "group": "F", "length_ang": 1.608, "bond_order": 0.63, "charge": -0.59, "hydrogen_bonds_accepted": 0, "angle_from_the_leaving_atom": 178}, {"atoms": "Si2–F4", "group": "F", "length_ang": 1.588, "bond_order": 0.65, "charge": -0.57, "hydrogen_bonds_accepted": 0, "angle_from_the_leaving_atom": 78}, {"atoms": "Si2–O7", "group": "OH", "length_ang": 1.609, "bond_order": 0.8, "charge": -0.9, "hydrogen_bonds_accepted": 0, "angle_from_the_leaving_atom": 76}]}, {"point": "the products' complex", "molecules": "SiHOF₃ + SiH₄O", "free_energy_at_25_C_kJ_per_mol": {"ωB97M-V": 21.3, "PBE0-D3(BJ)": 17.8, "r²SCAN-D4": 17.1, "LC-ωPBE-D3(BJ)": 22.5, "CCSD(T)": 24.2, "ωB97M-V in C-PCM": 20.7}, "energy_without_thermal_terms_by_ωB97M-V_kJ_per_mol": -5.5, "centre": "Si2", "centre's_charge": 2.14, "centre's_neighbours": [{"atoms": "Si2–O5", "group": "OH(Si), which leaves", "length_ang": 3.679, "bond_order": 0, "charge": -0.87, "hydrogen_bonds_accepted": 1}, {"atoms": "Si2–F1", "group": "F", "length_ang": 1.589, "bond_order": 0.65, "charge": -0.57, "hydrogen_bonds_accepted": 0}, {"atoms": "Si2–F3", "group": "F", "length_ang": 1.586, "bond_order": 0.66, "charge": -0.57, "hydrogen_bonds_accepted": 0}, {"atoms": "Si2–F4", "group": "F", "length_ang": 1.589, "bond_order": 0.65, "charge": -0.57, "hydrogen_bonds_accepted": 0}, {"atoms": "Si2–O7", "group": "OH", "length_ang": 1.584, "bond_order": 0.86, "charge": -0.93, "hydrogen_bonds_accepted": 0}], "imaginary_modes_counted_as_real_per_cm": ["52i"]}], "barrier": {"at_25_C_kJ_per_mol": {"ωB97M-V": 112.0, "PBE0-D3(BJ)": 108.1, "r²SCAN-D4": 103.1, "LC-ωPBE-D3(BJ)": 109.4, "CCSD(T)": 124.2, "ωB97M-V in C-PCM": 112.8}, "range_over_the_methods_kJ_per_mol": 21.1, "that_range_as_percent_of_ωB97M-V's_barrier": 19, "by_ωB97M-V_it_runs": "from the separate reactants to saddle 2", "its_parts_by_ωB97M-V_kJ_per_mol": {"energy_in_a_vacuum": 100.6, "the_continuum": -12.2, "zero_point_energy": -1.3, "thermal_enthalpy": -3.5, "minus_T_times_entropy": 28.4}, "the_same_rise_by_the_structures'_B3LYP-D4_kJ_per_mol": 116.5}, "rates": [{"celsius": 25, "barrier_by_ωB97M-V_kJ_per_mol": 112.0, "log10_of_the_rate_per_second_in_pure_water": {"ωB97M-V": -6.8, "PBE0-D3(BJ)": -6.2, "r²SCAN-D4": -5.3, "LC-ωPBE-D3(BJ)": -6.4, "CCSD(T)": -9.0, "ωB97M-V in C-PCM": -7.0}}, {"celsius": 80, "barrier_by_ωB97M-V_kJ_per_mol": 117.2, "log10_of_the_rate_per_second_in_pure_water": {"ωB97M-V": -4.5, "PBE0-D3(BJ)": -3.9, "r²SCAN-D4": -3.1, "LC-ωPBE-D3(BJ)": -4.1, "CCSD(T)": -6.3, "ωB97M-V in C-PCM": -4.6}}, {"celsius": 160, "barrier_by_ωB97M-V_kJ_per_mol": 124.7, "log10_of_the_rate_per_second_in_pure_water": {"ωB97M-V": -2.1, "PBE0-D3(BJ)": -1.6, "r²SCAN-D4": -1.0, "LC-ωPBE-D3(BJ)": -1.8, "CCSD(T)": -3.6, "ωB97M-V in C-PCM": -2.2}}], "net_reaction": {"about": "That bond's reaction with the neutral reagent, between separate molecules in the continuum with no explicit water, each at 1 mol/L but for water, which is pure. Against eight measured equilibria, ωB97M-V's net reactions are 28 kJ/mol (109%) too favourable for the four in which HF replaces a borate's OH, and 6 (47%) off on average for the rest.", "smiles": "F[Si](F)(F)O[SiH3] + O >> O[SiH3] + O[Si](F)(F)F", "free_energy_at_25_C_kJ_per_mol": {"ωB97M-V": 1.5, "PBE0-D3(BJ)": 1.7, "r²SCAN-D4": 0.1, "LC-ωPBE-D3(BJ)": 3.7, "CCSD(T)": 4.0, "ωB97M-V in C-PCM": 2.2}, "energy_without_thermal_terms_by_ωB97M-V_kJ_per_mol": 16.2}, "starts_in_the_search": 16020, "series": ["Si–OSiH₃, with OH or F on the centre, in which what changes is the number of F groups on the centre", "Si–OSiH₃, with F or OSiH₃ on the centre, in which what changes is the number of OSiH₃ groups on the centre", "SiF₃ bound to another Si through O, in which what changes is the group that leaves", "Si–OSiH₃, with F or CH₃ on the centre, in which what changes is the number of CH₃ groups on the centre", "SiF₃ bound to SiH₃ through a bridge, in which what changes is the bridge", "SiF₃–OSiH₃ with each etchant"], "structures_ang": {"the separate cluster": ["F -0.840 -1.371 2.127", "Si -1.008 -0.107 1.184", "F -0.867 1.173 2.108", "F -2.503 -0.129 0.655", "O 0.038 -0.112 0.014", "Si 1.081 0.096 -1.262", "H 1.416 1.532 -1.351", "H 0.395 -0.367 -2.486", "H 2.287 -0.714 -0.989"], "the reactants' complex": ["F 0.417 -0.660 -3.055", "Si 0.661 -0.427 -1.497", "F 1.826 0.647 -1.442", "F 1.203 -1.822 -0.975", "O -0.705 0.040 -0.856", "Si -1.622 0.493 0.459", "O 1.356 -0.108 1.261", "H -1.661 -0.612 1.439", "H -2.977 0.753 -0.073", "H -1.063 1.724 1.053", "H 1.124 -0.757 1.943", "H 1.440 0.729 1.743"], "saddle 1": ["F -1.034 2.003 -0.451", "Si 0.176 0.980 -0.640", "F 0.644 0.817 -2.155", "F 1.386 1.923 -0.113", "O 0.247 -0.279 0.337", "Si 0.954 -1.019 1.645", "O -1.548 -0.302 -1.544", "H 0.324 -2.349 1.783", "H 0.710 -0.199 2.853", "H 2.407 -1.154 1.399", "H -2.064 0.145 -2.236", "H -2.204 -0.565 -0.877"], "intermediate 1": ["F -2.119 -0.395 1.033", "Si -0.518 -0.303 0.890", "F -0.397 1.078 1.787", "F 0.314 -1.207 1.935", "O 0.210 0.243 -0.448", "Si 0.939 1.612 -1.036", "O -0.761 -1.977 -0.162", "H -0.050 2.713 -1.106", "H 1.434 1.283 -2.390", "H 2.067 1.998 -0.158", "H -1.146 -2.750 0.288", "H 0.028 -2.296 -0.635"], "saddle 2": ["F 2.527 -1.304 0.714", "Si 1.079 -0.709 0.218", "F 1.727 0.212 -0.941", "F 0.512 -2.106 -0.342", "O -0.521 0.129 0.064", "Si -1.519 0.787 -1.102", "O 0.652 -0.225 1.820", "H -1.597 -0.172 -2.225", "H -0.963 2.078 -1.566", "H -2.843 0.989 -0.477", "H -0.288 0.293 1.279", "H 1.233 0.027 2.558"], "intermediate 2": ["F 0.582 -1.379 1.807", "Si -0.455 -0.232 1.345", "F -0.823 0.244 2.882", "F -1.929 -0.813 1.035", "O -0.016 -0.776 -0.486", "Si 0.573 0.210 -1.766", "O 0.046 1.222 0.791", "H -0.424 1.254 -2.059", "H 1.883 0.760 -1.381", "H 0.700 -0.740 -2.891", "H -0.167 -1.717 -0.688", "H 0.030 1.967 1.411"], "saddle 3": ["F 0.023 -1.701 0.348", "Si 1.170 -0.724 0.858", "F 2.197 -1.762 1.531", "F 2.025 -0.176 -0.363", "O -0.418 0.833 -0.248", "Si -1.366 0.471 -1.578", "O 0.786 0.321 2.020", "H -2.551 -0.325 -1.179", "H -1.807 1.724 -2.234", "H -0.490 -0.314 -2.471", "H -0.762 1.446 0.422", "H 1.193 0.206 2.895"], "the products' complex": ["F -0.627 -1.931 -1.694", "Si 0.832 -1.302 -1.660", "F 1.780 -2.292 -2.457", "F 0.741 0.033 -2.520", "O 0.128 0.391 1.530", "Si -1.155 1.388 1.121", "O 1.407 -1.090 -0.200", "H -0.801 2.807 1.353", "H -1.362 1.120 -0.319", "H -2.358 1.032 1.908", "H 0.948 -0.533 0.499", "H 0.468 0.377 2.439"]}, "run_times": ["search by a learned potential (OrbMol-v2) plus a model of solvation (12 atoms): 950 s on 16 vCPUs (AMD EPYC).", "convergence of saddles, with the descents to their ends, by B3LYP-D4 in C-PCM water, in PySCF, 3 runs (12 atoms): 280 to 451 s each on 4 vCPUs (AMD EPYC).", "relaxation of the lowest candidates by B3LYP-D4 in C-PCM water, in PySCF, 8 runs (3 to 12 atoms): 16 to 347 s each on 4 vCPUs (AMD EPYC).", "vibrations by B3LYP-D4 in C-PCM water, in PySCF, 11 runs (3 to 12 atoms): 7 to 336 s each on 4 vCPUs (AMD EPYC, Intel Xeon).", "search by a learned potential (OrbMol-v2) plus a model of solvation, 4 runs (3 to 9 atoms): 10 to 175 s each on 4 vCPUs (AMD EPYC).", "def2-TZVPD single points in PySCF, in four functionals in SMD water, and in ωB97M-V also in C-PCM and a vacuum, 11 runs (3 to 12 atoms): 18 to 267 s each on 4 vCPUs (AMD EPYC)."]}